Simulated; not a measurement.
{"formula": "Ca3Cu2Zn2P4", "space_group": "P-3m1", "property": "relaxed structure and formation energy", "method": {"name": "r²SCAN", "program": "dft", "known_error": "On compounds other than oxides and halides in our tests, it missed measured formation enthalpies by 0.06 eV per atom and volumes by 1.6% on average. Its competing phases and elements may have used any of our builds. Put on one zero, their energies agreed within 0.13 meV per atom in nine of ten, but about one magnetic run in fifty ended in another state."}, "notes": ["A learned potential took the relaxation's first steps, and DFT finished it. No distortion of lower symmetry was looked for, except any that an order of spins or orbitals brings, so the crystal may be unstable against one.", "The hull is built from a list of measured and predicted phases of these elements, in the same method. Most of those were relaxed by a learned potential and then loosely by DFT, which in a few left the potential's cell as it was.", "In our tests the cohesive energies of 22 transition metals missed by 0.4 eV per atom on average, and a compound carries its elements' errors in proportion.", "A label such as Ca1 counts that element's sites, in the structure's order.", "Our list of phases has no other structure of this formula, so none was compared."], "caution": "Some of these results are doubtful; see the notes after them.", "structure": {"cell": {"a": 4.014, "c": 14.674}, "sites": [["Ca", "1a", 0, 0, 0], ["Ca", "2c", 0, 0, 0.268], ["Cu", "2d", "1/3", "2/3", 0.1352], ["Zn", "2d", "1/3", "2/3", 0.562], ["P", "2d", "1/3", "2/3", 0.3903], ["P", "2d", "1/3", "2/3", 0.8658]], "relaxed_in": "r²SCAN", "before_relaxation": {"source": "a measured one from the Crystallography Open Database", "space_group": "P-3m1", "cell": {"a": 4.034, "c": 14.604}, "sites": [["Ca", "1a", 0, 0, 0], ["Ca", "2c", 0, 0, 0.2697], ["Cu", "2d", "1/3", "2/3", 0.1353], ["Zn", "2d", "1/3", "2/3", 0.5615], ["P", "2d", "1/3", "2/3", 0.3883], ["P", "2d", "1/3", "2/3", 0.8668]]}}, "values": {"formation_energy_eV_per_atom": -0.931, "energy_above_hull_meV_per_atom": 0, "cohesive_energy_eV_per_atom": 3.71, "band_gap_eV": 0.18, "gap_is_direct": false, "least_direct_gap_eV": 0.59, "density_g_per_cm3": 4.07, "volume_Å3_per_atom": 18.62, "magnetic_order": "none", "dimensions_of_bonding": 3, "is_polar": false, "nearest_neighbours_Å": {"Cu–P": 2.32, "Zn–P": 2.42, "Ca–P": 2.93}, "neighbours": {"Ca1": "6 P at 3.04 Å and 6 Cu at 3.05 Å [CaP₆ octahedron, angles 83 to 97°]", "Ca2": "6 P (3 at 2.93 and 3 at 3.04 Å) and 3 Cu at 3.03 Å [CaP₆ octahedron, angles 83 to 95°]", "Cu": "3 P at 2.32 Å [CuP₃ trigonal plane]", "Zn": "4 P (3 at 2.42 and 1 at 2.52 Å) and 3 Zn at 2.95 Å [ZnP₄ tetrahedron]", "P1": "4 Zn (3 at 2.42 and 1 at 2.52 Å) and 3 Ca at 2.93 Å", "P2": "3 Cu at 2.32 Å and 6 Ca at 3.04 Å"}, "shortest_distances_of_other_pairs_Å": {"Ca–Zn": 3.41, "Ca–Ca": 3.93}, "lowest_mixture_of_other_formulas": [{"formula": "Ca2CuZn2P3", "space_group": "P6_3/mmc", "share_of_atoms": 0.727, "formation_energy_eV_per_atom": -0.906, "structure_is_from": "the Materials Project"}, {"formula": "CaCuP", "space_group": "P6_3/mmc", "share_of_atoms": 0.273, "formation_energy_eV_per_atom": -0.997, "structure_is_from": "the Materials Project"}], "energy_above_that_mixture_meV_per_atom": 0}, "measured": ["Measured at an unlisted temperature: a = 4.034 Å and c = 14.604 Å (Frik and Mewis, Zeitschrift für anorganische und allgemeine Chemie 625, 126, 1999; COD 1521049). The relaxed volume is 0.5% smaller. In the measured cell, the relaxed fractional coordinates put every atom within 0.03 Å of its measured place.", "Measured: volume 18.71 Å³/atom (diffraction)."], "notes_on_the_results": {"notes": ["With a gap as narrow as this crystal's, r²SCAN can put the wrong valley lowest, as it does in Ge.", "Through its 6 P, Ca1 shares faces with 2 Ca, edges with 6 Ca and 6 Cu, and corners with 12 Ca (Ca–P–Ca 135°) and 6 Cu. Through its 6 P, Ca2 shares a face with 1 Ca, edges with 6 Ca, 3 Cu and 3 Zn, and corners with 6 Ca (Ca–P–Ca 135°), 3 Cu and 6 Zn. Through its 3 P, Cu shares edges with 6 Ca, and corners with 6 Ca and 6 Cu (Cu–P–Cu 120°). Through its 4 P, Zn shares edges with 3 Ca and 3 Zn, and corners with 6 Ca and 6 Zn (Zn–P–Zn 112°).", "The formation energy is relative to fcc Ca, fcc Cu, hcp Zn and black P (measured enthalpies usually start from red P or else from white P, which lies higher).", "The relaxed crystal is itself among the listed phases, one from the Materials Project, and the Materials Project or the COD lists a sample in its space group.", "No moments survive from a start with parallel spins.", "The band gap is indirect, from Γ to L. The least direct gap lies at Γ.", "In r²SCAN, a gap as narrow as this crystal's is often half the real one, or less."]}, "run_times": {"relaxation_and_ground_state": ["r²SCAN single point, 5 runs (11 atoms): from 5 s (72 k-points, spin-polarised, light settings) to 11 s (72 k-points, spin-polarised) on 4 vCPUs (AMD EPYC), summing to 38 s.", "r²SCAN relaxation (11 atoms, 98 k-points, 5 steps): 11 s on 4 vCPUs (AMD EPYC).", "r²SCAN single point with band energies (11 atoms, 144 k-points, bands at 96 k-points): 8 s on 16 vCPUs (AMD EPYC).", "r²SCAN single point with band energies, 2 runs (11 atoms, 144 k-points): 7 s (bands at 27 k-points) and 8 s (bands at 15 k-points) on 4 vCPUs.", "Together these used 6.4 vCPU-minutes."]}}